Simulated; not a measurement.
{"formula": "Mn2SiO4", "space_group": "Pnma", "property": "the elastic constants, and the bulk, shear and Young's moduli", "method": {"name": "small strains, starting from the crystal as relaxed in BEEF-vdW", "program": "VASP 6.6.1", "run_in": "BEEF-vdW", "as_run": ["VASP strained the relaxed crystal, in BEEF-vdW."], "in_general": "The cell is strained slightly along each independent direction, its atoms are relaxed, and the elastic constants are read from the stresses, in the ground state's own method and magnetic order. The moduli are Hill's means for a dense polycrystal at 0 K. They say how a perfect crystal gives at first, and nothing of when it yields or breaks. Our DFT code, VASP or ABINIT gives the forces and stresses, and our own scripts fit the constants to them. Outside our DFT code they also relax the atoms, and they correct VASP's stress for its cutoff."}, "notes": ["VASP strained the relaxed crystal, in BEEF-vdW."], "structure": {"cell": {"a": 10.757, "b": 6.302, "c": 4.967}, "sites": [["Mn", "4a", 0, 0, 0], ["Mn", "4c", 0.218, 0.25, 0.4861], ["Si", "4c", 0.403, 0.25, 0.9269], ["O", "4c", 0.0454, 0.25, 0.7102], ["O", "4c", 0.4054, 0.25, 0.2555], ["O", "8d", 0.1638, 0.5408, 0.287]], "relaxed_in": "BEEF-vdW", "starting_structure": "a measured one from the Crystallography Open Database"}, "values": {"bulk_modulus_in_GPa": 109, "shear_modulus_in_GPa": 41, "Young's_modulus_in_GPa": 110}, "notes_on_the_results": {"notes": ["Elastic constants in GPa (atoms relaxed under strains of about 1%, x along a and y in the plane of a and b): C₁₁ = 138, C₁₂ = 79.1, C₁₃ = 71.0, C₂₂ = 180, C₂₃ = 81.8, C₃₃ = 218, C₄₄ = 40.4, C₅₅ = 42.9, C₆₆ = 29.1.", "A polycrystal, by Hill's mean: bulk modulus 109 GPa, shear modulus 41.4 GPa, Young's modulus 110 GPa, Poisson's ratio 0.33."]}, "run_times": {"this_calculation": ["The learned potential PET-OMat, finite-difference Hessian to precondition DFT's relaxation, 7 runs (28 atoms): 11 to 14 s each on 4 vCPUs (Intel Xeon), summing to 90 s.", "VASP, BEEF-vdW relaxation in a fixed cell for the elastic constants, 7 runs (28 atoms, 60 k-points, spin-polarised): from 8.6 min (2 steps) to 54 min (9 steps) on 32 vCPUs, summing to 2.8 h.", "Together these used 90 vCPU-hours."]}}